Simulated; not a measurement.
{"formula": "MnTi2S6", "space_group": "P-3m1", "property": "relaxed structure and formation energy", "method": {"name": "r²SCAN+rVV10", "program": "dft", "known_error": "On layered crystals in our tests, it missed measured formation enthalpies by 0.08 eV per atom and volumes by 1.9% on average. Its competing phases and elements may have used any of our builds. Put on one zero, their energies agreed within 0.13 meV per atom in nine of ten, but about one magnetic run in fifty ended in another state."}, "notes": ["The hull is built from a list of measured and predicted phases of these elements, in the same method. Most of those were relaxed by a learned potential and then loosely by DFT, which in a few left the potential's cell as it was.", "In our tests the cohesive energies of 22 transition metals missed by 0.4 eV per atom on average, and a compound carries its elements' errors in proportion.", "A label such as S1 counts that element's sites, in the structure's order.", "Through its 6 S, Mn shares edges with 6 Mn. Through its 6 S, Ti shares edges with 6 Ti.", "r²SCAN+rVV10 can choose the wrong magnetic order, or give one to a crystal that really has none."], "caution": "Some of these results are doubtful; see the notes after them.", "values": {"formation_energy_eV_per_atom": -1.276, "energy_above_hull_meV_per_atom": 1, "cohesive_energy_eV_per_atom": 4.8, "band_gap_eV": 0.16, "gap_is_direct": false, "least_direct_gap_eV": 0.61, "density_g_per_cm3": 3.35, "volume_Å3_per_atom": 18.92, "magnetic_order": "ferromagnetic", "kind_of_order_is_decided_in_this_method": false, "net_moment_μB_per_formula_unit": 3.0, "dimensions_of_bonding": 2, "is_polar": false, "nearest_neighbours_Å": {"Mn–S": 2.35, "Ti–S": 2.42}, "neighbours": {"Mn": "6 S at 2.35 Å [MnS₆ octahedron]", "Ti": "6 S at 2.42 Å [TiS₆ octahedron]", "S1": "3 Mn at 2.35 Å", "S2": "3 Ti at 2.42 Å", "S3": "3 Ti at 2.42 Å"}, "shortest_distances_of_other_pairs_Å": {"Mn–Mn": 3.4, "Ti–Ti": 3.4}, "lowest_mixture_of_other_formulas": [{"formula": "TiS2", "space_group": "P-3m1", "share_of_atoms": 0.667, "formation_energy_eV_per_atom": -1.515, "structure_is_from": "the Materials Project"}, {"formula": "MnS2", "space_group": "P-3m1", "share_of_atoms": 0.333, "formation_energy_eV_per_atom": -0.8, "structure_is_by_analogy": true}], "energy_above_that_mixture_meV_per_atom": 1}, "structure": {"cell": {"a": 3.395, "c": 17.052}, "sites": [["Mn", "1a", 0, 0, 0], ["Ti", "2c", 0, 0, 0.3312], ["S", "2d", "1/3", "2/3", 0.0756], ["S", "2d", "1/3", "2/3", 0.414], ["S", "2d", "1/3", "2/3", 0.7516]], "relaxed_in": "r²SCAN+rVV10", "before_relaxation": {"source": "a calculated one, made by putting other elements into a structure from the Materials Project or the Crystallography Open Database and relaxing it with the learned potential PET-OMat", "space_group": "P-3m1", "cell": {"a": 3.388, "c": 20.326}, "sites": [["Mn", "1a", 0, 0, 0], ["Ti", "2c", 0, 0, 0.337], ["S", "2d", "1/3", "2/3", 0.0638], ["S", "2d", "1/3", "2/3", 0.4075], ["S", "2d", "1/3", "2/3", 0.7336]]}}, "notes_on_the_results": {"notes": ["A learned potential took the relaxation's first steps, and DFT finished it. Its relaxation looked for no distortion of lower symmetry, except any that an order of spins or orbitals brings. A separate calculation of its harmonic phonons, in the same method, gave an imaginary mode. That may mean that the crystal would distort at 0 K, but in a metal or a magnet it can also be only an error of that calculation. These values are for the structure as given.", "The strongest bonds, judged by their lengths, form layers, and the shortest contact between those is S–S at 3.53 Å.", "The formation energy is relative to antiferromagnetic δ-Mn (lower in r²SCAN+rVV10 than its usual form), ω-Ti (lower in r²SCAN+rVV10 than its usual form) and orthorhombic S₈.", "Another structure of this formula, one from Alexandria in space group C2/m, lies 22 meV per atom above the crystal.", "The magnetic order is undecided, since the lowest states are too close to rank with confidence.", "The band gap runs from the top of the valence bands at Γ in the majority spin to the bottom of the conduction bands at L in the other. The least direct gap within one spin lies at Γ.", "Calculated moments can open a gap as narrow as this crystal's in one that is really a metal, as r²SCAN's do in TaSe₂, though a real gap may also be wider."]}, "run_times": {"relaxation_and_ground_state": ["r²SCAN+rVV10 single point, 5 runs (9 atoms, spin-polarised): from 7 s (98 k-points) to 20 s (288 k-points) on 4 vCPUs, summing to 56 s.", "r²SCAN+rVV10 single point, 10 runs (spin-polarised, light settings): from 6 s (18 atoms, 81 k-points) to 43 s (36 atoms, 36 k-points) on 16 vCPUs, summing to 2.4 min.", "r²SCAN+rVV10 relaxation, 3 runs (spin-polarised): from 9 s (9 atoms, 288 k-points, 2 steps) to 13 s (9 atoms, 242 k-points, 8 steps) on 16 vCPUs, summing to 33 s.", "r²SCAN+rVV10 relaxation (9 atoms, 144 k-points, spin-polarised, 4 steps): 4 s on one H100 GPU.", "r²SCAN+rVV10 single point with band energies, 2 runs (9 atoms, 288 k-points, spin-polarised): 11 s (bands at 27 k-points) and 18 s (bands at 102 k-points) on 4 vCPUs (AMD EPYC 9R45).", "Together these used 53 vCPU-minutes and 4 s of an H100."]}}